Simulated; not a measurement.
{"material": "amorphous SiO₂/largely crystalline HfO₂ with an oxide layer of 75% Li and 25% Pb", "family": "dipole layers between amorphous silica and largely crystalline hafnia", "design": {"dopant": "Li", "codopant": "Pb", "share": 25}, "added_cations_1e14_per_cm2": {"Li": 5.44, "Pb": 1.81}, "method": "Learned potentials made this structure. NEP89 quenched the two films, and PET-MAD relaxed them, and then, with every mass set to 25 u, melted the middle of the stack at 5000 K, held it at 3200 K for 4.5 ps, cooled it to 1400 K in 9 ps and then to 100 K, and relaxed it. r²SCAN at 500 eV (PAW, Γ point, dipole correction) then relaxed it for up to 12 steps, towards 0.12 eV/Å. Atoms tagged 0 stayed where the potentials put them, and those tagged 2 moved as one body. The undoped stacks' and crystalline oxides' values were calculated beforehand in the DFT code, with the same PAW files. A threshold shift is the vacuum step of a blank, which is the same stack with a layer of HfO₂, less this stack's.", "check_against_measurements": "This method missed its check: for six elements, differences between mean shifts were 0.32 V off, where 0.25 was allowed and predicting no change gives 0.44. That supports a large change's direction, and not its size. The other quantities are unchecked. No measured shift was compared for Li. No measured shift was compared for Pb.", "limits": "There is no silicon channel, gate metal or fixed charge, and the layer was put at the interface by hand. The potentials have no explicit long-range electrostatics. PET-MAD's energies favour large dipoles more than r²SCAN's do, so it probably exaggerates differences between layers. The slab's free faces can set its gap. The melt's height is fixed by an assumed volume for each oxide, which the added thickness mostly repeats.", "note": "This is one small glass. Its step scatters from glass to glass by 0.6 to 1.2 V, depending on the layer, so only the mean of many is a prediction. A state's shares are as the DFT code divides it among the atoms, and another division would give other shares.", "zero_of_the_shifts": "The blank only adds HfO₂ to HfO₂, which should shift nothing, yet its vacuum step lies 0.26 ± 0.05 V from that of the stack with no layer, for an unknown cause. So the zero of these shifts is unsure by about that much, and those from the blank were mostly more negative than the measured ones.", "threshold_shift_of_all_cells_V": {"mean": -0.996, "standard_error": 0.079, "cells": 126, "mean_from_the_stack_with_no_layer": -0.726}, "r2SCAN": {"vacuum_step_hafnia_less_silica_eV": -0.653, "slab_gap_eV": 3.535, "highest_filled_state_shares": {"O": 0.79, "Si": 0.03, "Hf": 0.02, "Li": 0.01, "Pb": 0.15}, "lowest_empty_state_shares": {"O": 0.42, "Si": 0.02, "Hf": 0.07, "Li": 0.03, "Pb": 0.45}, "threshold_shift_V": -0.764, "largest_force_left_eV_per_angstrom": 0.056, "dopants": {"Li": {"effective_coordination_number": 2.8, "oxygen_bond_angstrom": 1.931, "share_of_its_oxygens_on_Si": 0.8, "share_of_its_oxygens_on_Hf": 0.4}, "Pb": {"effective_coordination_number": 4.23, "oxygen_bond_angstrom": 2.466, "share_of_its_oxygens_on_Si": 0.78, "share_of_its_oxygens_on_Hf": 0.67}}, "Si_O_Si_bridges": 41, "oxygens_on_one_Si": 14, "O_O_bonds": 0}, "structure_from_the_learned_potentials": {"cell_angstrom": [10.5, 10.5, 28.0], "elements": "O O O O O O Si O O O O O Si Si O O Si O O Si O O Si Si O O O Si O Si Si O O O O O Si O O O Si O O Si Si Si O Si Si Si Si Si O O Si Si O O O O O Si O O Si O O O O O O O Hf O Hf Hf O Hf Hf Hf O Hf O O O O O O O Hf Hf O Hf Hf O O O O Hf O O O Hf O O O O Hf O O O O O Hf O O O Hf Hf Hf O Hf O O O Hf Hf O O O O O O O O O O Hf Hf O O O Hf O Li Pb Li O Li Li Li Pb O Li O O O", "tags": "1101110100001111010000111111010101100110101000101111100111111001100000012111212122221221212121112122112121121112211121111222212211221222212111221111111111111", "positions_angstrom": [[5.857, 7.54, 13.721], [2.841, 10.148, 12.963], [5.738, 10.232, 6.24], [1.683, 5.81, 12.693], [9.752, 5.17, 13.336], [4.585, 1.55, 10.492], [6.43, 6.566, 7.469], [9.878, 6.403, 11.069], [1.25, 0.537, 7.354], [0.655, 1.933, 5.233], [3.642, 8.702, 6.679], [6.142, 5.999, 8.99], [5.665, 2.572, 13.261], [4.812, 6.334, 9.908], [10.066, 1.332, 9.014], [6.795, 9.225, 11.974], [0.728, 7.141, 7.87], [2.197, 1.855, 9.458], [9.621, 7.134, 5.323], [8.644, 1.46, 8.208], [10.139, 5.967, 7.627], [3.02, 0.403, 5.561], [0.598, 6.049, 13.835], [9.794, 10.396, 11.687], [7.604, 6.46, 12.183], [9.015, 1.297, 11.495], [9.581, 9.082, 10.706], [8.878, 5.493, 12.002], [0.461, 9.756, 5.128], [6.467, 7.683, 12.213], [0.999, 1.764, 8.39], [3.868, 5.137, 10.343], [2.16, 6.698, 7.217], [0.946, 7.409, 9.426], [6.701, 2.099, 12.014], [4.944, 6.432, 6.754], [1.363, 0.512, 5.737], [7.797, 2.294, 9.406], [9.739, 9.939, 13.212], [7.773, 0.113, 7.982], [3.55, 0.813, 9.585], [8.379, 9.39, 5.811], [6.986, 1.276, 17.044], [7.14, 9.61, 6.868], [4.124, 10.233, 6.618], [3.674, 7.267, 7.389], [4.608, 1.359, 13.639], [10.28, 2.947, 6.218], [0.106, 7.807, 10.755], [9.685, 8.874, 14.465], [2.08, 9.762, 11.607], [7.978, 2.48, 11.04], [8.494, 4.006, 11.366], [0.056, 8.493, 7.274], [9.87, 8.713, 5.822], [2.964, 1.133, 13.69], [0.851, 0.339, 11.396], [1.374, 8.309, 11.669], [4.952, 3.882, 12.746], [5.38, 5.575, 15.544], [6.529, 2.73, 14.623], [9.252, 5.818, 6.271], [8.962, 2.128, 6.756], [5.28, 7.153, 11.226], [7.495, 2.313, 15.828], [9.746, 4.379, 5.627], [3.961, 7.389, 8.985], [6.796, 8.162, 7.532], [7.65, 5.815, 6.676], [4.055, 0.388, 8.112], [0.745, 3.134, 7.534], [3.0, 9.94, 10.293], [5.229, 6.647, 21.342], [1.243, 5.467, 15.237], [6.917, 7.016, 15.443], [8.859, 5.509, 17.529], [5.228, 2.763, 22.815], [6.808, 8.112, 18.573], [3.478, 4.059, 22.445], [1.929, 0.677, 17.152], [1.729, 2.763, 22.818], [6.98, 9.31, 22.443], [10.479, 0.28, 21.057], [6.978, 2.809, 20.861], [0.356, 10.123, 18.228], [5.231, 8.015, 22.813], [5.228, 10.455, 22.867], [3.671, 1.634, 17.244], [3.476, 2.808, 20.86], [1.637, 5.951, 17.171], [3.479, 9.309, 22.443], [8.542, 5.93, 15.637], [6.976, 4.059, 22.445], [10.354, 2.885, 18.785], [5.264, 9.338, 18.949], [0.28, 4.535, 17.771], [3.479, 0.281, 21.053], [6.244, 8.422, 16.672], [8.726, 6.645, 21.343], [10.482, 8.059, 20.857], [8.471, 9.247, 18.207], [8.815, 1.486, 19.061], [10.479, 9.307, 22.444], [1.766, 1.931, 19.104], [3.48, 5.532, 21.056], [8.132, 8.539, 14.662], [5.341, 1.634, 19.296], [1.728, 6.645, 21.341], [2.833, 9.54, 17.54], [5.481, 3.946, 18.417], [3.055, 4.522, 17.778], [8.729, 8.014, 22.814], [8.728, 10.456, 22.872], [7.089, 2.74, 18.693], [8.742, 1.452, 15.275], [3.407, 6.981, 17.099], [10.479, 2.807, 20.863], [9.182, 0.293, 17.097], [10.312, 8.269, 18.763], [3.728, 2.839, 18.742], [10.402, 7.04, 17.212], [5.23, 1.396, 21.342], [3.48, 8.058, 20.858], [1.728, 5.205, 22.868], [5.228, 5.205, 22.87], [4.906, 5.601, 17.444], [1.728, 1.395, 21.345], [8.73, 2.764, 22.818], [10.208, 9.695, 15.757], [8.637, 4.057, 19.098], [8.725, 5.205, 22.871], [6.977, 5.531, 21.055], [1.683, 7.142, 19.136], [6.982, 8.06, 20.857], [1.728, 8.013, 22.812], [6.981, 0.283, 21.055], [1.729, 10.454, 22.87], [3.601, 8.245, 18.748], [10.478, 4.059, 22.447], [6.922, 6.216, 17.59], [5.085, 6.776, 19.193], [8.757, 6.905, 19.221], [8.73, 1.396, 21.346], [10.476, 5.531, 21.057], [2.235, 5.85, 10.96], [4.043, 5.786, 13.581], [1.474, 2.138, 11.309], [2.169, 1.016, 15.124], [5.845, 0.282, 11.33], [5.212, 0.348, 17.761], [6.763, 9.562, 13.877], [0.343, 2.698, 14.668], [2.153, 2.307, 12.95], [4.408, 3.447, 10.936], [0.128, 1.862, 17.004], [0.107, 7.591, 14.079], [7.884, 3.553, 16.807]]}, "structure_after_r2SCAN": {"cell_angstrom": [10.5, 10.5, 28.0], "elements": "O O O O O O Si O O O O O Si Si O O Si O O Si O O Si Si O O O Si O Si Si O O O O O Si O O O Si O O Si Si Si O Si Si Si Si Si O O Si Si O O O O O Si O O Si O O O O O O O Hf O Hf Hf O Hf Hf Hf O Hf O O O O O O O Hf Hf O Hf Hf O O O O Hf O O O Hf O O O O Hf O O O O O Hf O O O Hf Hf Hf O Hf O O O Hf Hf O O O O O O O O O O Hf Hf O O O Hf O Li Pb Li O Li Li Li Pb O Li O O O", "tags": "1101110100001111010000111111010101100110101000101111100111111001100000012111212122221221212121112122112121121112211121111222212211221222212111221111111111111", "positions_angstrom": [[5.976, 7.395, 13.745], [2.946, 10.091, 12.95], [5.738, 10.232, 6.24], [1.794, 5.706, 12.703], [9.849, 5.108, 13.341], [4.618, 1.54, 10.496], [6.43, 6.566, 7.469], [9.981, 6.341, 11.085], [1.25, 0.537, 7.354], [0.655, 1.933, 5.233], [3.642, 8.702, 6.679], [6.142, 5.999, 8.99], [5.775, 2.523, 13.305], [4.804, 6.306, 9.902], [10.071, 1.324, 9.006], [6.827, 9.112, 11.983], [0.728, 7.141, 7.87], [2.205, 1.844, 9.456], [9.621, 7.134, 5.323], [8.644, 1.46, 8.208], [10.139, 5.967, 7.627], [3.02, 0.403, 5.561], [0.717, 5.958, 13.846], [9.872, 10.34, 11.718], [7.671, 6.356, 12.132], [9.058, 1.213, 11.491], [9.643, 9.022, 10.754], [8.978, 5.423, 12.004], [0.461, 9.756, 5.128], [6.517, 7.562, 12.211], [0.999, 1.764, 8.39], [3.89, 5.069, 10.28], [2.16, 6.698, 7.217], [0.968, 7.406, 9.415], [6.77, 2.068, 12.025], [4.944, 6.432, 6.754], [1.363, 0.512, 5.737], [7.818, 2.278, 9.42], [9.869, 9.891, 13.248], [7.773, 0.113, 7.982], [3.571, 0.815, 9.588], [8.379, 9.39, 5.811], [7.159, 1.158, 17.072], [7.14, 9.61, 6.868], [4.124, 10.233, 6.618], [3.674, 7.267, 7.389], [4.711, 1.31, 13.644], [10.28, 2.947, 6.218], [0.183, 7.76, 10.78], [9.825, 8.778, 14.463], [2.152, 9.726, 11.606], [8.048, 2.424, 11.053], [8.615, 3.932, 11.369], [0.056, 8.493, 7.274], [9.87, 8.713, 5.822], [3.072, 1.063, 13.7], [0.917, 0.302, 11.409], [1.464, 8.264, 11.668], [5.073, 3.853, 12.814], [5.589, 5.418, 15.576], [6.674, 2.609, 14.654], [9.252, 5.818, 6.271], [8.962, 2.128, 6.756], [5.288, 7.052, 11.261], [7.662, 2.187, 15.85], [9.746, 4.379, 5.627], [3.961, 7.389, 8.985], [6.796, 8.162, 7.532], [7.65, 5.815, 6.676], [4.055, 0.388, 8.112], [0.745, 3.134, 7.534], [3.045, 9.929, 10.282], [5.446, 6.496, 21.372], [1.381, 5.39, 15.251], [7.103, 6.874, 15.455], [9.063, 5.371, 17.555], [5.445, 2.612, 22.845], [7.017, 7.959, 18.603], [3.696, 3.908, 22.475], [2.112, 0.527, 17.186], [1.946, 2.612, 22.848], [7.197, 9.159, 22.473], [10.696, 0.129, 21.087], [7.196, 2.658, 20.891], [0.521, 9.989, 18.245], [5.448, 7.864, 22.843], [5.446, 10.304, 22.897], [3.87, 1.455, 17.278], [3.694, 2.657, 20.89], [1.838, 5.802, 17.202], [3.696, 9.158, 22.473], [8.75, 5.821, 15.672], [7.194, 3.908, 22.475], [10.557, 2.744, 18.817], [5.464, 9.174, 18.965], [0.488, 4.378, 17.776], [3.696, 0.13, 21.083], [6.477, 8.287, 16.691], [8.944, 6.494, 21.373], [10.699, 7.908, 20.887], [8.67, 9.105, 18.264], [9.016, 1.347, 19.093], [10.696, 9.156, 22.474], [1.973, 1.777, 19.128], [3.697, 5.381, 21.086], [8.278, 8.389, 14.602], [5.554, 1.48, 19.326], [1.946, 6.494, 21.371], [2.969, 9.373, 17.608], [5.684, 3.784, 18.433], [3.264, 4.358, 17.792], [8.946, 7.863, 22.844], [8.946, 10.305, 22.902], [7.289, 2.596, 18.73], [8.907, 1.326, 15.297], [3.616, 6.827, 17.123], [10.697, 2.656, 20.893], [9.347, 0.154, 17.145], [10.519, 8.124, 18.795], [3.935, 2.674, 18.764], [10.619, 6.904, 17.25], [5.447, 1.245, 21.372], [3.697, 7.907, 20.888], [1.946, 5.054, 22.898], [5.446, 5.054, 22.9], [5.109, 5.442, 17.476], [1.946, 1.244, 21.375], [8.947, 2.613, 22.848], [10.333, 9.548, 15.786], [8.846, 3.913, 19.118], [8.942, 5.054, 22.901], [7.194, 5.38, 21.085], [1.892, 6.969, 19.168], [7.2, 7.909, 20.887], [1.946, 7.862, 22.842], [7.198, 0.132, 21.085], [1.947, 10.303, 22.9], [3.806, 8.084, 18.777], [10.695, 3.908, 22.477], [7.125, 6.077, 17.614], [5.293, 6.614, 19.221], [8.973, 6.756, 19.25], [8.948, 1.245, 21.376], [10.694, 5.38, 21.087], [2.277, 5.68, 10.979], [4.137, 5.721, 13.712], [1.517, 2.12, 11.356], [2.32, 0.914, 15.155], [5.864, 0.215, 11.372], [5.428, 0.204, 17.794], [6.896, 9.402, 13.867], [0.474, 2.586, 14.758], [2.25, 2.233, 12.978], [4.509, 3.434, 10.975], [0.309, 1.72, 17.037], [0.261, 7.515, 14.056], [8.078, 3.424, 16.823]]}, "run_times": ["melt and quench of 2 cells with the learned potential PET-MAD, 64 runs (157 atoms): 3,296 to 5,521 s each on 4 vCPUs (AMD EPYC, Intel Xeon).", "r²SCAN relaxation, 126 runs (157 atoms): 100 to 691 s each on 16 vCPUs (AMD EPYC, Intel Xeon).", "HSE06 single point, 4 runs (157 atoms): 333 to 671 s each on 16 vCPUs (AMD EPYC, Intel Xeon)."]}